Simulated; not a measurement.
{"series": "Fe in place of Si at the dislocations of 4H-SiC", "what_changes": "the dislocation", "about": "These values are gathered from the members' own records, and the series may have further members that aren't given here. A pair of members is compared in the methods that have both. The methods disagree on it if two put it in opposite orders, each by more than any stated margin, and it's otherwise too close to tell if one is within that margin. Signs are counted likewise. A percentage is null where the mean size is within the margin. Agreement between methods doesn't show that they're right.", "quantities": [{"quantity": "the binding energy at the best place found, with the Fermi level at mid-gap unless a note says otherwise, in eV (positive for attraction)", "methods_and_checks": ["Plane-wave PAW DFT, on periodic arrays of dislocations 1 to 4 nm apart. r²SCAN relaxed the structures, and the other methods are single points. This kind of calculation missed its small check against measurements. In Si, r²SCAN binds neutral O 44% and neutral B 90% more strongly than measured, and neutral Au 53% more weakly, though measurements average over sites. A weaker check of sites, mostly against images of nitride alloys, passed with 9 of 10: in eight cases in GaN, AlN and diamond (four from one experiment) r²SCAN puts the solute on the observed side of the core, as its size alone would, and in GaN it picks the dislocation that gathers more Al, but not the one that gathers more Mg. Binding energies in other hosts, and the charge levels, are unchecked."], "members": [{"member": "basal 30° Shockley partial (C core)", "note": "Its charge is −1 at the core and −1 in the perfect crystal. Its record lists doubts.", "r²SCAN": 0.93, "HSE06": 0.81, "dielectric-dependent r²SCAN hybrid": 0.74}, {"member": "basal 30° Shockley partial (Si core)", "note": "Its charge is 0 at the core and −1 in the perfect crystal.", "r²SCAN": 1.03, "HSE06": 1.04, "dielectric-dependent r²SCAN hybrid": 0.98}, {"member": "basal 90° Shockley partial (C core; double period)", "note": "Its charge is 0 at the core and −1 in the perfect crystal.", "r²SCAN": 0.85, "HSE06": 0.7, "dielectric-dependent r²SCAN hybrid": 0.65}, {"member": "basal 90° Shockley partial (C core; single period)", "note": "Its charge is 0 at the core and −1 in the perfect crystal.", "r²SCAN": 0.9, "HSE06": 0.78, "dielectric-dependent r²SCAN hybrid": 0.72}, {"member": "basal 90° Shockley partial (Si core; double period)", "note": "Its charge is 0 at the core and −1 in the perfect crystal.", "r²SCAN": 1.38, "HSE06": 1.37, "dielectric-dependent r²SCAN hybrid": 1.31}, {"member": "basal 90° Shockley partial (Si core; single period)", "note": "Its charge is 0 at the core and −1 in the perfect crystal.", "r²SCAN": 1.58, "HSE06": 1.5, "dielectric-dependent r²SCAN hybrid": 1.44}, {"member": "Frank partial of vacancy type (C core)", "note": "Its charge is 0 at the core and −1 in the perfect crystal. Its record lists doubts.", "r²SCAN": 1.88, "HSE06": 1.76, "dielectric-dependent r²SCAN hybrid": 1.9}, {"member": "Frank partial of vacancy type (Si core)", "note": "Its charge is −1 at the core and −1 in the perfect crystal. Its record lists doubts.", "r²SCAN": 1.5, "HSE06": 1.71, "dielectric-dependent r²SCAN hybrid": 1.64}, {"member": "threading edge (a-type) dislocation", "note": "Its charge is −1 at the core and −1 in the perfect crystal. In r²SCAN the clean cell would itself take up charge at that Fermi level, so the neutral line isn't the true reference there. Its record lists other doubts.", "r²SCAN": 2.42, "HSE06": 2.34, "dielectric-dependent r²SCAN hybrid": 2.35}], "agreement": {"margin": 0.03, "all methods": {"on_each_member's_sign": {"agree": 9, "disagree": 0}, "on_each_pair's_order": {"agree": 34, "disagree": 1, "too_close_to_tell": 1}}, "HSE06 against r²SCAN": {"on_each_member's_sign": {"agree": 9, "disagree": 0}, "on_each_pair's_order": {"agree": 34, "disagree": 1, "too_close_to_tell": 1}, "mean_difference": -0.0511, "mean_absolute_difference_as_percent_of_the_mean_size": 7.2, "mean_absolute_difference_in_changes_between_members_as_percent_of_their_mean_size": 19.0}, "dielectric-dependent r²SCAN hybrid against r²SCAN": {"on_each_member's_sign": {"agree": 9, "disagree": 0}, "on_each_pair's_order": {"agree": 34, "disagree": 1, "too_close_to_tell": 1}, "mean_difference": -0.0822, "mean_absolute_difference_as_percent_of_the_mean_size": 8.5, "mean_absolute_difference_in_changes_between_members_as_percent_of_their_mean_size": 21.1}}}]}